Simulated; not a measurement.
{"formula": "Ag2CdGeTe2Se2", "space_group": "Fmm2", "property": "electric field gradients and quadrupole couplings", "method": {"name": "r²SCAN+rVV10", "program": "dft", "known_error": "In our tests on 74 crystals, 83 quadrupole couplings of various elements lay typically 10% from the measured ones, and within 25% four times in five, though small ones can be far off."}, "notes": ["The gradients are for atoms at rest. Vzz is the tensor's principal value of largest size. A coupling is the size of eQVzz/h, for the isotope's tabulated quadrupole moment Q (Stone, IAEA, INDC(NDS)-0833, 2021).", "Spin–orbit coupling is left out, which can move the gradients at and beside Te. In our tests it moved some heavy elements' by next to nothing, and Bi's in Bi₂Se₃ by over half.", "The remaining notes are on the crystal's structure and ground state.", "r²SCAN+rVV10 puts Cu's and Ag's filled d levels too high, so such a compound's gap is typically 0.6 to 1.1 eV too narrow, and can close."], "caution": "Some of these results are doubtful; see the notes after them.", "structure": {"cell": {"a": 8.509, "b": 8.783, "c": 12.304}, "sites": [["Ag", "8b", 0.25, 0.25, 0], ["Cd", "4a", 0, 0, 0.228], ["Ge", "4a", 0, 0, 0.7314], ["Te", "8c", 0, 0.2349, 0.8582], ["Se", "8d", 0.2265, 0, 0.6141]], "relaxed_in": "r²SCAN+rVV10", "starting_structure": "a calculated one from the Open Quantum Materials Database"}, "values": {"sites": {"Ag": {"Vzz_1e21_V_per_m2": 2.96, "asymmetry": 0.66}, "Cd": {"Vzz_1e21_V_per_m2": 5.73, "asymmetry": 0.19}, "Ge": {"Vzz_1e21_V_per_m2": -1.17, "asymmetry": 0.28, "Vzz_axis": "along b", "isotope": "73Ge", "quadrupole_coupling_size_MHz": 5.54, "highest_NQR_line_MHz": 0.917}, "Te": {"Vzz_1e21_V_per_m2": 47.9, "asymmetry": 0.62}, "Se": {"Vzz_1e21_V_per_m2": 28.4, "asymmetry": 0.18}}}, "ground_state": {"method": "r²SCAN+rVV10", "program": "dft", "energy_above_hull_meV_per_atom": 44, "magnetic_order": "none"}, "notes_on_the_results": {"notes": ["By Löwdin's projections, Ge's p orbital along the axis of Vzz holds 0.81 electrons, and the two across it 0.75 each on average. These counts move charge from anions to cations, so they compare only between sites with like neighbours, and to about 0.03 electron. In our tests an imbalance of under 0.2 electron followed the gradient poorly.", "At Ag, Cd, Te and Se, a coarser mesh of k-points may change the gradient by up to a quarter, or by 0.04 × 10²¹ V/m² where it is small."]}, "run_times": {"this_property": ["r²SCAN+rVV10 single point with electric field gradients, 2 runs (8 atoms): 39 s (864 k-points) and 40 s (2,025 k-points) on 16 vCPUs (AMD EPYC).", "r²SCAN+rVV10 single point (8 atoms, 400 k-points): 19 s on 16 vCPUs (AMD EPYC).", "Together these used 26 vCPU-minutes."]}}